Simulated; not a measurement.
{"formula": "UPuBr6", "space_group": "C2/m", "property": "a calculation that gave no result", "of": {"calculation": "relaxation and ground state"}, "method": {"name": "r²SCAN+rVV10", "program": "dft"}, "structure": {"left_out_as_possibly_compressed": true, "relaxed_in": null, "starting_structure": "a calculated one from the Alexandria database"}, "notes_on_the_results": {"notes": ["The electrons settled in another state when the bands were calculated."]}, "run_times": {"relaxation_and_ground_state": ["The learned potential PET-OMat, first guess at the structure, which DFT may not use (8 atoms): 11 s on 4 vCPUs (AMD EPYC).", "r²SCAN+rVV10 single point, 2 runs (8 atoms): 62 s (30 k-points, spin-polarised) and 1.7 min (96 k-points, light settings) on 4 vCPUs.", "r²SCAN+rVV10 single point, 38 runs (spin-polarised): from 20 s (16 atoms, 48 k-points, light settings) to 10 min (16 atoms, 90 k-points) on 16 vCPUs, summing to 72 min.", "r²SCAN+rVV10 relaxation, with its SCF unconverged, 7 runs (spin-polarised): from 75 s (16 atoms, 32 k-points) to 4.3 min (16 atoms, 72 k-points) on 16 vCPUs, summing to 17 min.", "r²SCAN+rVV10 relaxation, 8 runs (spin-polarised): from 2.2 min (8 atoms, 160 k-points, 9 steps) to 28 min (8 atoms, 135 k-points, 10 steps) on 16 vCPUs, summing to 95 min.", "r²SCAN+rVV10 relaxation, 4 runs (16 atoms, spin-polarised): from 6.4 min (90 k-points, 5 steps) to 12 min (40 k-points, 6 steps) on 32 vCPUs, summing to 36 min.", "r²SCAN+rVV10 single point, with its SCF unconverged (16 atoms, 64 k-points, spin-polarised, light settings): 2.9 min on 16 vCPUs (Intel Xeon).", "r²SCAN+rVV10 single point with band energies, 4 runs (16 atoms, 144 k-points, bands at 95 k-points, spin-polarised): 2.5 to 14 min each on 16 vCPUs, summing to 32 min.", "r²SCAN+rVV10 single point with band energies (16 atoms, 144 k-points, bands at 95 k-points, spin-polarised): 9.9 min on 32 vCPUs (AMD EPYC).", "Together these used 83 vCPU-hours."]}}